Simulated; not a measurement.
{"formula": "TlNpH2Cl8", "space_group": "P-1", "property": "Bader charges", "method": {"name": "r²SCAN+rVV10, with Bader's analysis of the density", "program": "our DFT code", "known_error": "In our tests on over 100 crystals, our DFT code's and VASP's mean charges of an element differed by 0.01 e in the median, and by about 0.3 e at most, in perchlorates, where our DFT code's match a calculation with all the electrons."}, "notes": ["Sites are numbered by element in the order of the structure's list, and are given only where an element's atoms differ by 0.05 e or more.", "A Bader charge is not an oxidation state: in a salt it's usually smaller, and in an alloy it also counts how the atoms share the space.", "Our own script averages the atoms' charges, and gives any maximum of the density on a bond between two like atoms of a non-metal or metalloid to those atoms.", "The values leave out spin–orbit coupling.", "The remaining notes are on the crystal's structure and ground state.", "A partly filled 5f shell has several states in r²SCAN, and a calculation can end in one that is up to 0.1 eV per atom above the lowest, with another gap and another ranking of the magnetic orders.", "The ground state's moments on neptunium are the spins alone, without the orbital moments that spin–orbit coupling brings. The real moments on neptunium, and their order, may be quite different, or they may vanish.", "r²SCAN puts the filled 5f levels of neptunium too high and the empty ones too low, so the real gap may be much wider than r²SCAN's, as it was by 1.5 to 2 eV in our tests of three dioxides. The ground state leaves out spin–orbit coupling, which may narrow its gap.", "r²SCAN+rVV10 can choose the wrong magnetic order, or give one to a crystal that really has none."], "caution": "Some of these results are doubtful; see the notes after them.", "values": {"mean_charges_e": null}, "structure": {"cell": {"a": 6.233, "b": 6.37, "c": 7.908, "alpha": 74.31, "beta": 81.86, "gamma": 82.22}, "sites": [["Tl", "1a", 0, 0, 0], ["Np", "1g", 0, 0.5, 0.5], ["H", "2i", 0.4012, 0.1595, 0.2747], ["Cl", "2i", 0.2204, 0.125, 0.5607], ["Cl", "2i", 0.323, 0.6742, 0.3232], ["Cl", "2i", 0.1112, 0.5492, 0.7787], ["Cl", "2i", 0.4475, 0.2138, 0.1043]], "relaxed_in": "r²SCAN+rVV10", "starting_structure": "a calculated one from the Alexandria database"}, "ground_state": {"method": "r²SCAN+rVV10", "program": "our DFT code", "energy_above_hull_meV_per_atom": 30, "magnetic_order": "antiferromagnetic"}, "notes_on_the_results": {"notes": ["A run for this analysis departs from the ground state's: a moment differs by 2.15 μB. So one of the two isn't converged, or they are in different states. For that reason its figures, which follow, don't count as the crystal's values.", "Bader charges, in e, as each element's mean: Tl +0.83, Np +2.36, H +0.35 and Cl −0.49.", "Where an element's atoms differ, their charges by site are: Cl1 −0.56, Cl2 −0.51, Cl3 −0.52 and Cl4 −0.35.", "The atoms' regions have mean volumes, in Å³, of: Tl 32.5, Np 16.9, H 3.9 and Cl 30.1.", "The remaining notes are on the crystal's structure and ground state.", "The crystal's relaxation moved far from the starting structure.", "The crystal's strongest bonds, judged by their lengths, formed chains before its relaxation, and now form a three-dimensional network.", "Relaxing the crystal in its magnetic order failed or led to another order, so its structure is not its own minimum."]}, "run_times": {"this_property": ["Our DFT code, r²SCAN+rVV10 single point with Bader charges, 2 runs (24 atoms, 72 k-points, spin-polarised): 3.1 to 8.0 min each on 16 vCPUs (Intel Xeon)."]}}